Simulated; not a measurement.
{"formula": "K2NaMgF6", "space_group": "Fm-3m", "property": "Bader charges", "method": {"name": "r²SCAN, with Bader's analysis of the density", "program": "our DFT code", "known_error": "In our tests on over 100 crystals, our DFT code's and VASP's mean charges of an element differed by 0.01 e in the median, and by about 0.3 e at most, in perchlorates, where our DFT code's match a calculation with all the electrons."}, "notes": ["A Bader charge is not an oxidation state: in a salt it's usually smaller, and in an alloy it also counts how the atoms share the space.", "Our own script averages the atoms' charges, and gives any maximum of the density on a bond between two like atoms of a non-metal or metalloid to those atoms.", "Electrons between the atoms, as in an electride, count as an atom's unless the density has a maximum there.", "The remaining notes are on the crystal's structure and ground state.", "r²SCAN can give a metal moments that are too large, or that the real one lacks, and can choose the wrong order."], "caution": "The crystal's structure or ground state is in some doubt; see the notes after the results.", "values": {"mean_charges_e": {"K": 0.9, "Na": 0.89, "Mg": 1.78, "F": -0.75}, "mean_basin_volumes_Å3": {"K": 19.1, "Na": 7.2, "Mg": 4.2, "F": 15.5}}, "structure": {"cell": {"a": 8.298}, "sites": [["K", "8c", 0.25, 0.25, 0.25], ["Na", "4a", 0, 0, 0], ["Mg", "4b", 0.5, 0.5, 0.5], ["F", "24e", 0.2647, 0, 0]], "relaxed_in": "r²SCAN", "starting_structure": "a calculated one from the Alexandria database"}, "ground_state": {"method": "r²SCAN", "program": "our DFT code", "energy_above_hull_meV_per_atom": 64, "magnetic_order": "ferromagnetic", "kind_of_order_is_decided_in_this_method": false}, "notes_on_the_results": {"notes": ["The remaining notes are on the crystal's structure and ground state.", "The magnetic order is undecided, since the lowest states are too close to rank with confidence.", "The crystal's carriers and moments are those of holes in its anions' p bands. A functional without exact exchange spreads such holes too far, and so can a hybrid on the same symmetric structure. A real crystal would probably trap them, on single anions or in bonds between two, and not be a magnetic metal."]}, "run_times": {"this_property": ["Our DFT code, r²SCAN single point with Bader charges (10 atoms, 864 k-points, spin-polarised): 43 s on 4 vCPUs (Intel Xeon)."]}}